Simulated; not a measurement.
{"formula": "ScHfCo4", "space_group": "F-43m", "property": "relaxed structure and formation energy", "method": {"name": "r²SCAN", "program": "dft", "known_error": "On magnetic metals in our tests, it missed measured formation enthalpies by 0.08 eV per atom and volumes by 2% on average. Its competing phases and elements may have used any of our builds. Put on one zero, their energies agreed within 0.13 meV per atom in nine of ten, but about one magnetic run in fifty ended in another state."}, "notes": ["A learned potential took the relaxation's first steps, and DFT finished it. No distortion of lower symmetry was looked for, except any that an order of spins or orbitals brings, so the crystal may be unstable against one.", "The values with spin–orbit coupling rest on a further run, with no atom moved and the spins started along c. All the others leave it out.", "The hull is built from a list of measured and predicted phases of these elements, in the same method. Most of those were relaxed by a learned potential and then loosely by DFT, which in a few left the potential's cell as it was.", "In our tests the cohesive energies of 22 transition metals missed by 0.4 eV per atom on average, and a compound carries its elements' errors in proportion.", "The states at the Fermi level are averaged over about 0.1 eV.", "The formation energy is relative to hcp Sc (ferromagnetic in r²SCAN, unlike the real metal; the moments lower that metal by about 40 meV per Sc atom), hcp Hf and ferromagnetic fcc Co (lower in r²SCAN than its usual form).", "Our list of phases has no other structure of this formula, so none was compared.", "r²SCAN puts the magnetic metals Cr, Fe and Co too low in energy beside many of their compounds, so one that has been made can seem unstable, most of all where that element is among its competing phases. In our tests, the formation energies of CoSb, Co₂P, Zr₂Co, HfCo₂, FeGe, FeSi and Cr₃Si lay about 0.1 to 0.2 eV per atom above measured ones, but those of Pt's alloys with Cr or Fe (CrPt₃, FePt, FePt₃ and Fe₃Pt) lay about as far below.", "r²SCAN can give a metal moments that are too large, or that the real one lacks, and can choose the wrong order."], "values": {"formation_energy_eV_per_atom": -0.269, "energy_above_hull_meV_per_atom": 18, "cohesive_energy_eV_per_atom": 5.15, "band_gap_eV": 0.0, "states_at_fermi_level_per_eV_per_atom": 0.92, "unenhanced_sommerfeld_coefficient_mJ_per_K2_per_mol_of_atoms": 2.18, "density_g_per_cm3": 9.36, "volume_Å3_per_atom": 13.58, "magnetic_order": "ferromagnetic", "kind_of_order_is_decided_in_this_method": true, "net_moment_μB_per_formula_unit": 4.11, "formation_energy_with_spin_orbit_eV_per_atom": -0.272, "band_gap_with_spin_orbit_eV": 0.0, "states_at_fermi_level_with_spin_orbit_per_eV_per_atom": 0.9, "dimensions_of_bonding": 3, "is_polar": false, "nearest_neighbours_Å": {"Co–Co": 2.43, "Hf–Co": 2.85, "Sc–Co": 2.85}, "neighbours": {"Sc": "12 Co at 2.85 Å and 4 Hf at 2.98 Å", "Hf": "12 Co at 2.85 Å and 4 Sc at 2.98 Å", "Co": "6 Co (3 at 2.43 and 3 at 2.44 Å), 3 Hf at 2.85 Å and 3 Sc at 2.85 Å [icosahedron]"}, "lowest_mixture_of_other_formulas": [{"formula": "ScCo2", "space_group": "Fd-3m", "share_of_atoms": 0.44, "formation_energy_eV_per_atom": -0.275, "structure_is_from": "the Materials Project"}, {"formula": "Hf6Co23", "space_group": "Fm-3m", "share_of_atoms": 0.319, "formation_energy_eV_per_atom": -0.211, "structure_is_from": "the Materials Project"}, {"formula": "ScHf5Co6", "space_group": "Immm", "share_of_atoms": 0.242, "formation_energy_eV_per_atom": -0.409, "structure_is_by_analogy": true}], "energy_above_that_mixture_meV_per_atom": 18}, "structure": {"cell": {"a": 6.882}, "sites": [["Sc", "4a", 0, 0, 0], ["Hf", "4c", 0.25, 0.25, 0.25], ["Co", "16e", 0.6249, 0.6249, 0.6249]], "relaxed_in": "r²SCAN", "before_relaxation": {"source": "a calculated one from the Alexandria database", "space_group": "F-43m", "cell": {"a": 6.875}, "sites": [["Sc", "4a", 0, 0, 0], ["Hf", "4c", 0.25, 0.25, 0.25], ["Co", "16e", 0.6251, 0.6251, 0.6251]]}}, "notes_on_the_results": {"notes": ["The relaxed crystal is itself among the listed phases, one from Alexandria."]}, "run_times": {"relaxation_and_ground_state": ["The learned potential PET-OMat, first guess at the structure, which DFT may not use (6 atoms): 12 s on 4 vCPUs (AMD EPYC).", "r²SCAN single point, 2 runs (6 atoms, spin-polarised): 12 s (5×5×5 k-mesh) and 20 s (8×8×8 k-mesh, light settings) on 4 vCPUs (AMD EPYC).", "r²SCAN relaxation (6 atoms, 8×8×8 k-mesh, spin-polarised, 5 steps): 20 s on 4 vCPUs (AMD EPYC).", "r²SCAN relaxation, 3 runs (spin-polarised): from 14 s (6 atoms, 8×8×8 k-mesh, 2 steps) to 31 s (12 atoms, 256 k-points, 6 steps) on 16 vCPUs (AMD EPYC), summing to 66 s.", "r²SCAN single point, 9 runs: from 6 s (6 atoms, 8×8×8 k-mesh, light settings) to 48 s (12 atoms, 256 k-points, spin-polarised, light settings) on 4 vCPUs (AMD EPYC), summing to 3.9 min.", "r²SCAN single point (12 atoms, 578 k-points, spin-polarised): 27 s on 16 vCPUs (AMD EPYC).", "r²SCAN single point with band energies (6 atoms, 10×10×10 k-mesh, bands at 108 k-points, spin-polarised): 30 s on 4 vCPUs (AMD EPYC).", "r²SCAN single point with density of states (6 atoms, 6×6×6 k-mesh, 12×12×12 k-mesh for the density of states, spin-polarised): 18 s on 4 vCPUs (AMD EPYC).", "r²SCAN+SOC single point with density of states (6 atoms, 6×6×6 k-mesh, 12×12×12 k-mesh for the density of states): 23 s on 16 vCPUs (AMD EPYC).", "Together these used 54 vCPU-minutes."]}}